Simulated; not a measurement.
{"formula": "C14H10O2N2Br2", "space_group": "P-1", "property": "refractive index and optical absorption", "method": {"name": "r²SCAN+rVV10 by independent particles, moved to HSE06's gap, without excitons, local fields, phonons or spin–orbit coupling", "program": "dft", "known_error": "In our tests on three crystals of molecules or rare-gas atoms the refractive index was 6 to 9% too high, partly because their relaxed cells are denser than the measured ones."}, "notes": ["Local fields, which are strong in a molecule or a molecular ion, would lower the index most along its bonds, and can halve the birefringence, though they hardly changed a carbonate's.", "The onsets rest on HSE06's gap, which is too narrow in such crystals, and leave out excitons, which lower a real edge and so take back much of that error, or reverse it. In our two tests, that gap lay 0.3 and 0.4 eV above the measured edge of absorption.", "Coordinates of k are in the reciprocal axes of the conventional cell."], "caution": "The crystal's structure or ground state is in some doubt; see the notes after the results.", "structure": {"cell": {"a": 6.348, "b": 7.099, "c": 7.728, "alpha": 81.25, "beta": 80.41, "gamma": 72.26}, "sites": [["C", "2i", 0.0191, 0.1827, 0.1285], ["C", "2i", 0.0925, 0.0893, 0.2947], ["C", "2i", 0.108, 0.6466, 0.2029], ["C", "2i", 0.1153, 0.2955, 0.8239], ["C", "2i", 0.1796, 0.2124, 0.9867], ["C", "2i", 0.208, 0.7621, 0.8986], ["C", "2i", 0.2677, 0.6756, 0.0646], ["H", "2i", 0.157, 0.5812, 0.3314], ["H", "2i", 0.2699, 0.0497, 0.3075], ["H", "2i", 0.2916, 0.8607, 0.6641], ["H", "2i", 0.353, 0.1666, 0.0087], ["H", "2i", 0.4409, 0.6321, 0.0856], ["O", "2i", 0.3674, 0.7928, 0.7699], ["N", "2i", 0.0479, 0.9515, 0.5736], ["Br", "2i", 0.3329, 0.3279, 0.6288]], "relaxed_in": "r²SCAN+rVV10", "starting_structure": "a measured one from the Crystallography Open Database"}, "values": {"refractive_index_at_long_wavelengths": 1.96, "electronic_permittivity": 3.97, "refractive_index_at_589_nm": 2.13, "refractive_index_at_589_nm_by_polarisation": {"at 17° from b": 1.56, "nearly perpendicular to the bc plane": 2.03, "at 24° from c": 2.79}, "birefringence_at_long_wavelengths": 0.864, "birefringence_at_589_nm": 1.229, "abbe_number": 4.6, "onset_of_direct_absorption_at_1_per_μm_eV": 2.79, "onset_above_band_gap_eV": 0.23, "onset_of_direct_absorption_at_10_per_μm_eV": 2.82, "direct_absorption_at_589_nm_per_μm": 0, "efficiency_of_an_ideal_solar_cell_0.5_μm_thick_by_direct_absorption_percent": 6.6}, "ground_state": {"method": "r²SCAN+rVV10", "program": "dft", "energy_above_hull_meV_per_atom": 337, "magnetic_order": "none"}, "notes_on_the_results": {"notes": ["Every transition is moved up by 0.67 eV, which makes the least direct gap 2.79 eV, as in HSE06. The band gap in HSE06 is 2.55 eV, and without phonons nothing is absorbed between the two.", "The transition across r²SCAN+rVV10's least direct gap, at a point near k = (0.25, 0.28, 0.54), is allowed: its Kane energy 2|p|²/m is 1.28 eV, as a mean over polarisations.", "Some polarisation reaches 1 per μm at 2.79 eV, and at 3.89 eV all of them do, a spread of 1.10 eV. The first polarisation lies at 24° from c and the last at 33° from b, 76° apart.", "Up to 10 eV, the mean ε₂, smoothed by 0.1 eV, has 7 peaks, of which the lowest in energy and the most prominent are 5.3 at 2.9 eV, 4.9 at 4.0 eV, 2.9 at 5.2 eV and 3.2 at 9.0 eV.", "The mean indices, the absorption, its onsets and the efficiency are from n and k averaged over the three principal polarisations, whose permittivities are the eigenvalues of the complex tensor. The electronic permittivity is the mean of those eigenvalues in the static limit, and so needn't be the mean index squared.", "Sunlight (AM1.5G) offers 5.6 mA/cm² above the band gap of 2.55 eV, of which a film 500 nm thick on a mirror, with no reflection at its front, absorbs 3.2 by direct transitions. With only the radiative loss of a perfect absorber with that gap, a film's efficiency would be 6.6%.", "The remaining notes are on the crystal's structure and ground state.", "Its volume ends 7% smaller than in the measured structure from which it began. The calculation leaves out thermal and zero-point expansion.", "In our tests on crystals of molecules, so narrow a gap in r²SCAN+rVV10 was typically 25 to 40% narrower than HSE06's, which may itself be too narrow."]}, "run_times": {"this_property": ["HSE06 single point with band energies (30 atoms, 36 k-points, bands at 9 k-points): 26 s on 16 vCPUs (AMD EPYC).", "r²SCAN+rVV10 single point with independent-particle optics (30 atoms, 60 k-points, 128 bands, k·p interpolation between the k-points): 24 s on 16 vCPUs (AMD EPYC).", "r²SCAN+rVV10 single point with independent-particle optics (30 atoms, 60 k-points, 1 k-point for the optics, 40 empty bands): 18 s on 16 vCPUs (AMD EPYC).", "Together these used 18 vCPU-minutes."]}}